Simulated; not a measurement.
{"series": "Knocking atoms off a rearranged form of amorphous InGaZnO₄ with OH, then modified (OH replaced by Br: 4 in the cell, or 3.4 per nm²), along the normal", "what_changes": "the kicked atoms", "about": "These values are gathered from the members' own records, and the series may have further members that aren't given here. A pair of members is compared in the methods that have both. The methods disagree on it if two put it in opposite orders, each by more than any stated margin, and it's otherwise too close to tell if one is within that margin. Signs are counted likewise. A percentage is null where the mean size is within the margin. Agreement between methods doesn't show that they're right.", "quantities": [{"quantity": "the least kick that takes it off, in eV", "methods_and_checks": ["Molecular dynamics in r²SCAN in VASP, on few k-points, with each threshold found to within 3%. Where surfaces are compared, each has one site, chosen for its few bonds to the host, and beside a foreign atom if any is. It needn't be the easiest site. A group's atoms all get the same velocity, and the threshold for a recoil of just one of them could be quite different. A sample was searched again in other functionals. Three thresholds in r²SCAN were checked against electron-beam damage. A threshold's largest part is the energy to free an atom, which was checked by 24 elements' cohesive energies, without zero-point or spin–orbit terms. In r²SCAN those are a mean of 0.36 eV (6%) off, and the differences between elements 0.51 eV (25%), of which 94% have the right sign. The three thresholds meet the marks that were set beforehand, and those differences miss theirs, of 20%. Neither check has a surface of this sort, so it's unchecked."], "members": [{"member": "InBr from atom 70, with 4 bonds to O", "note": "InBrOZn(OH)₂ leaves. Its own record lists doubts.", "r²SCAN": 12.1}, {"member": "Zn from atom 79, with 4 bonds to Br and O", "note": "It probably has to squeeze past another atom.", "r²SCAN": 13.0}, {"member": "ZnBr from atom 79, with 4 bonds to O and Zn", "note": "ZnBr₂GaO₂ leaves. Its own record lists doubts.", "r²SCAN": 19.2}]}, {"quantity": "the frozen removal energy, in eV", "methods_and_checks": ["In VASP, on few k-points. The energy to take the kicked atoms far away with every atom frozen, theirs and the slab's, as single points on the r²SCAN structure. The slab and the free atoms are each neutral, and each the lowest that a few starting spins led to. The other methods start from r²SCAN's electronic states, and only rVV10 has long-range dispersion. Nothing relaxes, so it's more than a desorption energy. It can't be measured."], "members": [{"member": "InBr from atom 70, with 4 bonds to O", "note": "Its own record lists doubts.", "r²SCAN": 8.02, "r²SCAN+rVV10": 8.42, "PBEsol": 7.7, "RPBE": 5.98, "HSE06": 8.02}, {"member": "Zn from atom 79, with 4 bonds to Br and O", "r²SCAN": 7.41, "r²SCAN+rVV10": 7.62, "PBEsol": 7.16, "RPBE": 5.66, "HSE06": 7.52}, {"member": "ZnBr from atom 79, with 4 bonds to O and Zn", "note": "Its own record lists doubts.", "r²SCAN": 6.86, "r²SCAN+rVV10": 7.21, "PBEsol": 6.76, "RPBE": 5.04, "HSE06": 6.53}], "agreement": {"margin": 0.1, "all methods": {"on_each_member's_sign": {"agree": 3, "disagree": 0}, "on_each_pair's_order": {"agree": 3, "disagree": 0}}, "r²SCAN+rVV10 against r²SCAN": {"on_each_member's_sign": {"agree": 3, "disagree": 0}, "on_each_pair's_order": {"agree": 3, "disagree": 0}, "mean_difference": 0.32, "mean_absolute_difference_as_percent_of_the_mean_size": 4.3, "mean_absolute_difference_in_changes_between_members_as_percent_of_their_mean_size": 16.4}, "PBEsol against r²SCAN": {"on_each_member's_sign": {"agree": 3, "disagree": 0}, "on_each_pair's_order": {"agree": 3, "disagree": 0}, "mean_difference": -0.223, "mean_absolute_difference_as_percent_of_the_mean_size": 3.0, "mean_absolute_difference_in_changes_between_members_as_percent_of_their_mean_size": 19.0}, "RPBE against r²SCAN": {"on_each_member's_sign": {"agree": 3, "disagree": 0}, "on_each_pair's_order": {"agree": 3, "disagree": 0}, "mean_difference": -1.87, "mean_absolute_difference_as_percent_of_the_mean_size": 25.2, "mean_absolute_difference_in_changes_between_members_as_percent_of_their_mean_size": 25.0}, "HSE06 against r²SCAN": {"on_each_member's_sign": {"agree": 3, "disagree": 0}, "on_each_pair's_order": {"agree": 3, "disagree": 0}, "mean_difference": -0.0733, "mean_absolute_difference_as_percent_of_the_mean_size": 2.0, "mean_absolute_difference_in_changes_between_members_as_percent_of_their_mean_size": 37.9}}}]}